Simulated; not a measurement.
{"formula": "HfO2", "space_group": "P2_1/c", "property": "a dopant's or impurity's charge states, levels and formation energy", "of": {"defect": "interstitial Li"}, "series": ["Guests between the atoms in HfO2 (P2_1/c)", "Li between the atoms in different crystals"], "results": {"r²SCAN": {"method": {"name": "r²SCAN supercell at one k-point, searched from several starting structures in PBEsol, corrected for its size, and set against HSE06's band edges, with the energies of the states that are stable or nearly so from a larger supercell of 144 atoms", "program": "VASP 6.6.1 for the supercells and the alignment of the band edges, and our DFT code for the host's permittivities, gap in HSE06 and competing phases, with our own scripts for the search, the relaxations and the size correction", "known_error": "As it's run here, against 10 measured levels of interstitials (all in Si or Ge), this method was 0.08 eV off on average, or 7% of the gap (18% at worst), where guessing mid-gap is 27% off. Any that it didn't find in the gap (2) count as at its edge. That passed our mark. The tests of the method as it's run here weren't blind: the calculation, and our rules for which values count, were refined after results on those cases had been seen, though nothing was fitted to them. Formation energies were checked only for 8 interstitial 3d metals in Si, and were 0.43 eV (16%) from measured ones on average, and mostly too low.", "formation_energies": "They are VASP's, all lowered by 0.02 eV, which is our DFT code's difference from it on single points at a charge of +1, each with its own elements. That is because VASP's PAW files here are lighter."}, "values": {"host_band_gap_in_HSE06_eV": 5.68, "stable_charges": [1, 0], "further_charges_may_be_stable": true, "transition_levels": [{"charges": "+1/0", "above_valence_band_eV": null, "below_conduction_band_eV": null}], "formation_energy_with_fermi_level_at_valence_band_top_eV": {"+1": -3.29, "0": null}, "formation_energy_with_fermi_level_in_mid_gap_eV": -0.45, "growth_for_these_energies": {"favours_the_defect": "most", "chemical_potentials_from_elements_at_0_K_eV": {"Li": -0.48}, "in_equilibrium_with": ["solid Hf₆O (structure by analogy)", "solid Li₂HfO₃ from the Materials Project"]}, "unpaired_electrons": {"+1": 0, "0": 1}}, "bader_charges": {"method": "Bader's partition of r²SCAN's density in our DFT code, on VASP's structures and spins, in units of e. They are usually much smaller than formal charges.", "by_the_cell's_charge": {"+1": {"guest": 0.87, "nearest_neighbours": [{"element": "O", "count": 5, "mean_charge": -1.39, "in_the_perfect_crystal": -1.35}]}}}, "second_code": {"method": "Our DFT code repeated the stable states in r²SCAN as single points on VASP's structures and spins, with its own PAW files and its own energies of the elements. It then searched each for a lower electronic state, with the spin free and the atoms held. The structures, the band edges, any change in a larger supercell and any hydrogen-like estimate are taken from the first calculation, so those aren't checked. For a localised carrier only the closed shell at its structure was repeated, since its energy is taken from that.", "formation_energy_from_the_elements_in_mid_gap": {"VASP_eV": -0.91, "dft_eV": -0.93, "difference_as_percent": -2.4}, "search_by_charge": {"+1": "It found no state more than 0.05 eV lower."}}}, "HSE06": {"method": {"name": "HSE06 supercell at one k-point, with the atoms relaxed from where r²SCAN left them after a search in PBEsol, and corrected for its size, with r²SCAN's changes of energy in a larger supercell of 144 atoms", "program": "Our DFT code, after the semilocal runs in VASP 6.6.1, with our own scripts for the search, the relaxations and the size correction", "known_error": "As it's run here, against 9 measured levels of interstitials (all in Si or Ge), this method was 0.13 eV off on average, or 12% of the gap (28% at worst), where guessing mid-gap is 26% off. Any that it didn't find in the gap (2) count as at its edge. That missed our pass mark, since it lacked over a fifth of the levels. It gave no value for 1 more. The tests of the method as it's run here weren't blind: the calculation, and our rules for which values count, were refined after results on those cases had been seen, though nothing was fitted to them."}, "values": {"host_band_gap_eV": 5.72, "stable_charges": [1, 0], "further_charges_may_be_stable": true, "transition_levels": [{"charges": "+1/0", "above_valence_band_eV": 5.45, "below_conduction_band_eV": 0.28}], "capture_of_a_carrier": {"charge_before": 0, "captures": "hole", "zero_phonon_line_eV": 5.45, "relaxation_energy_eV": 0.91, "mean_phonon_energy_meV": 65, "huang_rhys_factor": 13.8, "classical_barrier_to_nonradiative_capture_eV": 5.7, "emission_peak_if_radiative_eV": 4.54, "emission_width_at_300_K_eV": 0.62}}}, "DD-RSH-CAM": {"method": {"name": "DD-RSH-CAM supercell at one k-point, with the atoms relaxed from where r²SCAN left them after a search in PBEsol, and corrected for its size, with r²SCAN's changes of energy in a larger supercell of 144 atoms", "program": "Our DFT code, after the semilocal runs in VASP 6.6.1, with our own scripts for the search, the relaxations and the size correction", "known_error": "As it's run here, against 9 measured levels of interstitials (all in Si or Ge), this method was 0.23 eV off on average, or 20% of the gap (54% at worst), and mostly too high, where guessing mid-gap is 26% off. Any that it didn't find in the gap (2) count as at its edge. That missed our pass mark, since it lacked over a fifth of the levels. It gave no value for 1 more. The tests of the method as it's run here weren't blind: the calculation, and our rules for which values count, were refined after results on those cases had been seen, though nothing was fitted to them."}, "values": {"host_band_gap_eV": 6.84, "stable_charges": [1, 0], "further_charges_may_be_stable": true, "transition_levels": [{"charges": "+1/0", "above_valence_band_eV": 6.23, "below_conduction_band_eV": 0.61}], "capture_of_a_carrier": {"charge_before": 0, "captures": "hole", "zero_phonon_line_eV": 6.23, "relaxation_energy_eV": 0.99, "mean_phonon_energy_meV": 67, "huang_rhys_factor": 14.8, "classical_barrier_to_nonradiative_capture_eV": 6.91, "emission_peak_if_radiative_eV": 5.24, "emission_width_at_300_K_eV": 0.65}}}}, "agreement": "The functionals r²SCAN, HSE06 and DD-RSH-CAM agree that this defect can turn positive (a donor level), and that it is stable at a charge of +1 and 0. A level counts here however deep it is, and needn't dope the crystal. Further charges may be stable in each. The one level that can be compared is (+1/0): HSE06 and DD-RSH-CAM put it 95% and 91% of the way up their gaps, and differ by 4% of the gap. Levels that aren't settled in r²SCAN are left out of this comparison, and may differ more. These results aren't independent: the hybrids start from r²SCAN's structures and spins, or from each other's, and try no other charge, and r²SCAN takes HSE06's band edges.", "formation_energy_from_the_elements_in_mid_gap": {"about": "The guest comes from its element at 0 K, and any atom that it replaces returns to its own, so no compound limits their chemical potentials. The Fermi level is in the middle of HSE06's gap, and each method has its own lowest charge there. The elements have r²SCAN's structures and magnetic orders in each method, but for weak moments and moves worth under 0.05 eV, and any change that r²SCAN found in a larger supercell is added in each. Unless it's noted otherwise, the r²SCAN and rev-vdW-DF2 values are VASP's, shifted by our DFT code's difference from it on single points in r²SCAN. The HSE06 value comes from the same code and supercells as its levels, with no dispersion forces. The rev-vdW-DF2 value comes from single points in VASP on r²SCAN's structures and spins, at each charge within 0.5 eV of the lowest in r²SCAN. HSE06's and rev-vdW-DF2's formation energies haven't been checked against measurements.", "r²SCAN": {"program": "VASP, shifted towards our DFT code", "charge": 1, "energy_eV": -0.93}, "HSE06": {"program": "our DFT code", "charge": 1, "energy_eV": -0.9, "by_charge_with_fermi_level_at_valence_band_top_eV": {"+1": -3.77, "0": 1.68}}, "rev-vdW-DF2": {"program": "VASP, shifted towards our DFT code", "charge": 1, "energy_eV": -0.91}, "agreement": {"on_the_sign": "they agree", "spread_eV": 0.03, "spread_as_percent_of_the_mean_size": 3}}, "explaining_quantities": {"about": "These are for the first supercell, and the charges that came out stable, except those whose energy is only an estimate. Each functional relaxes from the last one's structure, and stops once it's predicted to gain under 8 meV more (16 in r²SCAN, after its first step), so distances may be a few hundredths of an Å off its own minimum, or still the last one's. One k-point can split bonds that should be equal, by as much as 6% for a soft centre in a narrow gap, and so a splitting of that size doesn't show a real distortion. A guest's move off its site may be false too. Orbitals are Kohn–Sham ones at the supercell's one k-point, which misses the band edges, and count from that functional's own valence-band top with no correction for the cell's charge, so they aren't transition levels. The nearest atoms needn't all be bonded.", "host_band_edges_on_r²SCAN's_structure_with_the_mean_potentials_aligned": {"r²SCAN": {"valence_band_top_eV": 0.0, "conduction_band_bottom_eV": 4.55}, "HSE06": {"valence_band_top_eV": -0.7, "conduction_band_bottom_eV": 4.98}}, "host_static_permittivity_in_r²SCAN_principal_values": [14.6, 18.2, 20.1], "r²SCAN": {"moments_and_shares": "within VASP's atomic spheres", "by_charge": {"+1": {"no_atom_moved_in_this_functional": true, "nearest_atoms_Å": {"O": [1.84, 1.89, 2.04, 2.09, 2.16]}, "largest_move_of_a_host_atom_Å": 0.2, "the_cell's_moment_μB": 0, "highest_filled_orbital": {"eV": -0.14, "percent_on_the_guest": 0}, "lowest_empty_orbital": {"eV": 4.75, "percent_on_the_guest": 1}}, "0": {"is_settled": false, "nearest_atoms_Å": {"O": [1.84, 1.91, 2.02, 2.07, 2.16]}, "largest_move_of_a_host_atom_Å": 0.26, "percent_of_the_trapped_carrier_on_the_guest": 1}}}, "HSE06": {"moments_and_shares": "Hirshfeld's and Voronoi's, in our DFT code", "by_charge": {"+1": {"nearest_atoms_Å": {"O": [1.83, 1.89, 2.05, 2.09, 2.16]}, "largest_move_of_a_host_atom_Å": 0.2, "the_cell's_moment_μB": 0, "highest_filled_orbital": {"eV": -0.12, "percent_on_the_guest": 0}, "lowest_empty_orbital": {"eV": 5.92, "percent_on_the_guest": 2}}, "0": {"nearest_atoms_Å": {"O": [1.83, 1.91, 2.02, 2.06, 2.16]}, "largest_move_of_a_host_atom_Å": 0.27, "the_cell's_moment_μB": 1, "moment_on_the_guest_μB": 0.01, "highest_filled_orbital": {"eV": 4.78, "percent_on_the_guest": 1}, "lowest_empty_orbital": {"eV": 5.92, "percent_on_the_guest": 2}}, "-1": {"is_settled": false, "nearest_atoms_Å": {"O": [1.87, 1.88, 1.92, 1.95]}, "largest_move_of_a_host_atom_Å": 0.37, "the_cell's_moment_μB": 0, "highest_filled_orbital": {"eV": 4.84, "percent_on_the_guest": 1}, "lowest_empty_orbital": {"eV": 5.93, "percent_on_the_guest": 2}}}}, "DD-RSH-CAM": {"moments_and_shares": "Hirshfeld's and Voronoi's, in our DFT code", "by_charge": {"+1": {"nearest_atoms_Å": {"O": [1.81, 1.9, 2.06, 2.07, 2.17]}, "largest_move_of_a_host_atom_Å": 0.2, "the_cell's_moment_μB": 0, "highest_filled_orbital": {"eV": -0.12, "percent_on_the_guest": 0}, "lowest_empty_orbital": {"eV": 7.03, "percent_on_the_guest": 2}}, "0": {"nearest_atoms_Å": {"O": [1.82, 1.92, 2.03, 2.04, 2.17]}, "largest_move_of_a_host_atom_Å": 0.27, "the_cell's_moment_μB": 1, "moment_on_the_guest_μB": 0.01, "highest_filled_orbital": {"eV": 5.17, "percent_on_the_guest": 1}, "lowest_empty_orbital": {"eV": 7.02, "percent_on_the_guest": 2}}, "-1": {"is_settled": false, "nearest_atoms_Å": {"O": [1.85, 1.87, 1.93, 1.95]}, "largest_move_of_a_host_atom_Å": 0.36, "the_cell's_moment_μB": 0, "highest_filled_orbital": {"eV": 5.33, "percent_on_the_guest": 1}, "lowest_empty_orbital": {"eV": 7.05, "percent_on_the_guest": 2}}}}}, "structure": {"host": {"relaxed_in": "r²SCAN", "relaxed_by": "our DFT code", "cell": {"a": 5.113, "b": 5.182, "c": 5.295, "beta": 99.47}, "sites": [["Hf", "4e", 0.2237, 0.0419, 0.2917], ["O", "4e", 0.052, 0.7423, 0.5215], ["O", "4e", 0.4299, 0.1661, 0.6561]], "starting_structure": "a measured one from the Crystallography Open Database"}, "defect_in_r²SCAN": {"supercell_vectors_Å": [[5.978, -5.182, -5.23], [5.978, 5.182, -5.23], [3.385, 0.0, 10.441]], "the_16_nearest_atoms_from_the_guest_by_charge_Å": {"+1": [["O", -0.85, 1.49, 0.66], ["O", -0.27, -1.02, 1.57], ["O", -0.36, 0.61, -1.92], ["O", 0.18, -1.85, -0.96], ["O", 1.91, 0.98, -0.3], ["Hf", 1.47, -0.47, -1.85], ["Hf", -2.12, -0.01, 1.43], ["Hf", 0.93, -2.61, 0.9], ["Hf", 0.91, 2.61, 0.93], ["O", 2.51, -1.48, -0.11], ["Hf", -1.57, 2.16, -1.27], ["O", 1.54, 1.12, 2.32], ["O", -2.64, -1.46, -0.05], ["O", -3.15, 1.04, -0.27], ["O", 0.14, 3.23, -0.97], ["Hf", 3.13, -0.01, 1.35]], "0, not settled": [["O", -0.85, 1.49, 0.67], ["O", -0.29, -1.0, 1.6], ["O", -0.4, 0.59, -1.89], ["O", 0.11, -1.86, -0.9], ["O", 1.91, 0.98, -0.26], ["Hf", 1.48, -0.53, -1.84], ["Hf", -2.13, 0.0, 1.46], ["Hf", 0.9, -2.61, 0.94], ["O", 2.5, -1.49, -0.04], ["Hf", 0.89, 2.62, 0.95], ["Hf", -1.58, 2.16, -1.26], ["O", 1.51, 1.13, 2.35], ["O", -2.68, -1.46, -0.01], ["O", -3.16, 1.04, -0.25], ["O", 0.14, 3.22, -0.96], ["Hf", 3.1, 0.0, 1.38]]}}}, "notes": {"on all the methods": ["Charges from +1 to −1 were calculated, in a supercell of 72 atoms whose images lie 9.5 Å apart. There, at one mean-value k-point, away from Γ, VASP relaxed 26 defect structures with PBEsol, and then, with r²SCAN, the best at each charge that the defect held. A relaxation stops, often at its first step in the second functional, once it is predicted to gain under 4 meV more in the first or 8 meV in the second (16 after its first step), and that gain is counted. One that runs out of steps may have up to 50 meV left. The size correction (after Kumagai and Oba) uses a static permittivity of 15 to 20 by axis. Of the structures in PBEsol, 12 began from random places, at a charge of +1. Where PBEsol left other forms near the best there, the lowest few were relaxed in r²SCAN too. That stage found no clearly lower state that is counted. Since the first supercell's size can decide between close structures, one more of them, at a charge of +1, was relaxed in r²SCAN in a larger one too. No clearly lower state came of that.", "Only its likeliest places and some random ones were calculated, so a lower one may have been missed.", "A guest that takes a host atom's site, and leaves that atom between the others, can count as this defect too, but the search often misses such forms. The values aren't compared with those of the two as separate defects, which may cost less.", "Only the nearest neighbours are listed, so longer bonds may be left out.", "Every value leaves out spin–orbit coupling, which in r²SCAN hardly changes the host's gap.", "The host was relaxed with its symmetry kept. On a coarser k-mesh that both codes took, VASP's gap with the supercell's PAW files differs from our DFT code's in HSE06 by −0.087 eV (−1.5%), and in DD-RSH-CAM by −0.165 eV (−2.4%). The conduction-band bottom is set by our DFT code's gap, so depths below it from VASP's cells would change by as much against VASP's own.", "DD-RSH-CAM's share of exact exchange comes from the electronic permittivity in r²SCAN, and wasn't made self-consistent. Fitted to the screening in the random-phase approximation on r²SCAN's bands, its inverse range is 1.51 Å⁻¹.", "The search can still miss a lower structure. In 91 settled defects of a random sample, twelve further random starting structures at each charge that they held lowered the least energy at some Fermi level by over 0.1 eV in 11, in r²SCAN's first supercell. The median of those falls was 0.4 eV (17% of the gap), and the largest 1.9 eV. Counting unstable charges too, 27 of 424 states fell by over 0.1 eV. This record's values include no such further random structures.", "To scale any error here, 0.1 eV is 1.8% of this crystal's gap in HSE06. The tests and other runs of ours that the methods' notes cite mostly used earlier builds of the programs."], "on r²SCAN": ["Aligned by the mean electrostatic potential, HSE06's valence-band top lies 0.70 eV below r²SCAN's, and its conduction-band bottom 0.43 eV above r²SCAN's, whose gap is 4.55 eV with the supercell's settings. Unless it is said below, a deep level stays put while those edges move, so its depth changes by that edge's shift.", "With r²SCAN, VASP also relaxed the states that are stable or nearly so in a larger supercell, of 144 atoms whose images lie 12.4 Å apart, and corrected them likewise. That changed their energies by −0.03 eV at +1 and −0.02 eV at 0 with the electron trapped. The results include those changes, while the structures and the relaxation that follows a capture are the first cell's. Any other charge takes the change of the nearest one that was repeated without a trapped carrier. Counting from the valence-band top, the first cell alone gave (+1/0) at 5.16 eV. Not all of that is settled.", "It isn't known whether the defect can turn negative.", "At a charge of +1, it has 5 O at 1.84 to 2.16 Å. At a charge of 0 the defect has the localised electron. 40% of its orbital is on one Hf, with 22% in all on two more Hf nearby. The first Hf's 7 bonds to O, of 2.08 to 2.27 Å, change by between −0.02 and +0.07 Å.", "From its element at 0 K, whatever else that would form, it costs 0.48 eV less.", "The following capture's numbers are only for information, and aren't settled, since the energy of one of its two charges isn't. At a charge of 0 the defect can capture a hole from the valence-band top, which frees 5.17 eV. The atoms then move, by 1.8 amu^½ Å in mass-weighted distance, and give 0.76 eV to phonons, so the emission peaks at 4.41 eV. Of that relaxation, 0.32 eV is the correction for the cell's size, mostly for the ions' polarisation beyond it. The motion and its forces are only those within the cell. By the forces that set off that motion, the phonons' mean energy is 67 meV, and so the Huang–Rhys factor is 11. That makes the band 0.53 eV wide at half its height in the cold, and 0.57 eV at 300 K. The two states' parabolas cross 6.4 eV up, which is the classical barrier to capture without light. Any error in HSE06's gap passes into these energies.", "At a charge of 0 the electron is loosely trapped. In our tests such ones came out up to 1.1 eV deeper than in HSE06, so that charge's energy and levels aren't settled.", "These numbers aren't settled, and are only for information. With the Fermi level at the valence-band top, the formation energy came out at 1.88 eV at a charge of 0. A localised carrier's energy is from an orbital of the distorted cell without it, and moves with its band edge from r²SCAN to HSE06. Counted from the valence-band top, the runs put the level (+1/0) at 5.17 eV.", "O₂ is taken as no richer than at 1000 K and 1 bar, and all else is at 0 K. With the Fermi level less than 3.29 eV above the valence-band top its energy is below zero, so it would form until it had pushed the Fermi level back.", "HSE06 often makes so wide a gap too narrow, by a few tenths of an eV or, in the widest, by over 2 eV, so levels may lie further from one edge or both than is given, and one just inside the true gap may be missed. The edges' error also passes into the formation energies of charged states, and of those with a shallow or localised carrier.", "The chemical potentials rest on energies at 0 K in r²SCAN, by our DFT code, of the elements, the host and any competing phases, each relaxed within its symmetry and searched for lower magnetic states in small cells. Those phases were picked from lists of known and predicted crystals by earlier calculations and learned potentials' estimates, so one may have been missed. Unmeasured cells that seem to be only the host with a little of the guest weren't counted.", "The potentials depend on a compound of which our lists have no measured structure. If it isn't really so stable, the defect would usually cost less."], "on HSE06": ["Our DFT code then relaxed the perfect cell and four of the defect's structures in HSE06, on the same lattice. The perfect cell's atoms hardly moved. The valence-band top and the gap of 5.72 eV are HSE06's by our DFT code for the crystal's own cell, whose atoms were relaxed likewise, but on a k-mesh and with its symmetry kept. That widened the gap by 0.04 eV.", "A charge more negative than 0 would be unusual for this defect, and isn't counted.", "At each structure's end our DFT code searched for a lower electronic state, with the net spin free. The atoms were held in that search, so it can miss a state that is lower only once they have moved. For the states that count it found none more than 0.03 eV lower.", "With r²SCAN, VASP also relaxed the states that are stable or nearly so in a larger supercell, of 144 atoms whose images lie 12.4 Å apart, and corrected them likewise. That changed their energies by −0.03 eV at +1 and −0.02 eV at 0. HSE06 wasn't run in that cell, and its energies at those charges are given the same changes. Any other charge takes the change of the nearest one that was repeated without a trapped carrier. Where its own electron is spread and not trapped, that state takes the change of the one without it.", "As the Fermi level rises through the gap, the defect's charge seems to go from +1 to 0, then −1. (+1/0) lies 5.45 eV above the valence-band top and 0.28 eV below the conduction-band bottom. (0/−1) isn't settled, and came out 5.58 eV above the valence-band top and 0.14 eV below the conduction-band bottom.", "Counting from the valence-band top, the study from r²SCAN's energies, in HSE06's gap of 5.68 eV on r²SCAN's structure, has (+1/0) at 5.17 eV. That study's energy at a charge of 0 isn't plain r²SCAN's, whose self-interaction tends to spread a carrier. The trapped electron's energy is taken from its orbital, as calculated in the same structure without that carrier. Not all of that study's levels are settled.", "At a charge of +1, it has 5 O at 1.83 to 2.16 Å. At a charge of 0, with one unpaired electron and 51% of the atoms' spin on two Hf, it has 5 O at 1.83 to 2.16 Å. At a charge of −1, it has 4 O at 1.87 to 1.95 Å.", "The defect's own relaxation in HSE06 gained 0.01 eV at +1, 0.02 eV at 0 and 0.22 eV at −1. With self-interaction taken out, the study in r²SCAN traps an electron 0.51 eV from the conduction-band bottom, at a charge of 0. Methods can differ by half an eV or more on such a carrier, even on one structure.", "At a charge of 0 the defect can capture a hole from the valence-band top, which frees 5.45 eV. The atoms then move, by 2.1 amu^½ Å in mass-weighted distance, and give 0.91 eV to phonons, so the emission peaks at 4.54 eV. Of that relaxation, 0.30 eV is the correction for the cell's size, mostly for the ions' polarisation beyond it. The motion and its forces are only those within the cell. By the forces that set off that motion, the phonons' mean energy is 65 meV, and so the Huang–Rhys factor is 14. That makes the band 0.57 eV wide at half its height in the cold, and 0.62 eV at 300 K. The two states' parabolas cross 5.7 eV up, which is the classical barrier to capture without light. Any error in HSE06's gap passes into these energies. Stiff modes rule the phonons' mean energy, so the Huang–Rhys factor is a lower bound. This hybrid's light, as it's calculated here, wasn't checked against measurement.", "At a charge of −1 the defect has more electrons than its kind usually holds. The extra electrons may be trapped on the host's atoms beside it, and no run shows whether they would be lower if trapped far away.", "No starting structure put a second electron into the first one's distortion, so a state with two may lie lower than any here, which would deepen its level or add one.", "HSE06 often makes so wide a gap too narrow, by a few tenths of an eV or, in the widest, by over 2 eV, so levels may lie further from one edge or both than is given, and one just inside the true gap may be missed."], "on DD-RSH-CAM": ["Our DFT code then relaxed the perfect cell and four of the defect's structures in DD-RSH-CAM, on the same lattice. The perfect cell's atoms moved by up to 0.02 Å, which gained 0.04 eV, and the defect's structures were given the same moves beforehand. The valence-band top and the gap of 6.84 eV are DD-RSH-CAM's by our DFT code for the crystal's own cell, whose atoms were relaxed likewise, but on a k-mesh and with its symmetry kept. That widened the gap by 0.09 eV. DD-RSH-CAM's share of exact exchange falls from 100% at short range to 22% at long range, which is the inverse of the crystal's electronic permittivity, and is half way between at 0.3 Å. Where a band edge is made of d levels whose shell isn't full, DD-RSH-CAM's gap can be far too wide: by 1 to 3 eV in the monoxides from MnO to NiO (Liu et al., 2020, J. Phys.: Condens. Matter 32, 015502). In our tests it is 0.7 eV too wide in TiO₂, whose shell is empty, and in LiCoO₂, whose cobalt has no moment, it is 6.5 eV where HSE06 gives 4.2.", "A charge more negative than 0 would be unusual for this defect, and isn't counted.", "At each structure's end our DFT code searched for a lower electronic state, with the net spin free. The atoms were held in that search, so it can miss a state that is lower only once they have moved. For the states that count it found none more than 0.03 eV lower.", "With r²SCAN, VASP also relaxed the states that are stable or nearly so in a larger supercell, of 144 atoms whose images lie 12.4 Å apart, and corrected them likewise. That changed their energies by −0.03 eV at +1 and −0.02 eV at 0. DD-RSH-CAM wasn't run in that cell, and its energies at those charges are given the same changes. Any other charge takes the change of the nearest one that was repeated without a trapped carrier. Where its own electron is spread and not trapped, that state takes the change of the one without it.", "As the Fermi level rises through the gap, the defect's charge seems to go from +1 to 0, then −1. (+1/0) lies 6.23 eV above the valence-band top and 0.61 eV below the conduction-band bottom. (0/−1) isn't settled, and came out 6.37 eV above the valence-band top and 0.48 eV below the conduction-band bottom.", "Counting from the valence-band top, the study from r²SCAN's energies, in HSE06's gap of 5.7 eV, has (+1/0) at 5.17 eV. That puts (+1/0) 0.51 eV below HSE06's conduction-band bottom. That study's energy at a charge of 0 isn't plain r²SCAN's, whose self-interaction tends to spread a carrier. The trapped electron's energy is taken from its orbital, as calculated in the same structure without that carrier. Not all of that study's levels are settled.", "At a charge of +1, it has 5 O at 1.81 to 2.17 Å. At a charge of 0, with one unpaired electron and 53% of the atoms' spin on two Hf, it has 5 O at 1.82 to 2.17 Å. At a charge of −1, it has 4 O at 1.85 to 1.95 Å.", "The defect's own relaxation in DD-RSH-CAM gained 0.01 eV at +1, 0.03 eV at 0 and 0.27 eV at −1. With self-interaction taken out, the study in r²SCAN traps an electron 0.51 eV from the conduction-band bottom, at a charge of 0. Methods can differ by half an eV or more on such a carrier, even on one structure.", "At a charge of 0 the defect can capture a hole from the valence-band top, which frees 6.23 eV. The atoms then move, by 2.2 amu^½ Å in mass-weighted distance, and give 0.99 eV to phonons, so the emission peaks at 5.24 eV. Of that relaxation, 0.31 eV is the correction for the cell's size, mostly for the ions' polarisation beyond it. The motion and its forces are only those within the cell. By the forces that set off that motion, the phonons' mean energy is 67 meV, and so the Huang–Rhys factor is 15. That makes the band 0.61 eV wide at half its height in the cold, and 0.65 eV at 300 K. The two states' parabolas cross 6.9 eV up, which is the classical barrier to capture without light. Any error in DD-RSH-CAM's gap passes into these energies. Stiff modes rule the phonons' mean energy, so the Huang–Rhys factor is a lower bound. This hybrid's light, as it's calculated here, wasn't checked against measurement.", "At a charge of −1 the defect has more electrons than its kind usually holds. The extra electrons may be trapped on the host's atoms beside it, and no run shows whether they would be lower if trapped far away.", "No starting structure put a second electron into the first one's distortion, so a state with two may lie lower than any here, which would deepen its level or add one."]}, "run_times": ["HSE06 single point, with a search for lower states, in our DFT code, 2 runs (72 to 73 atoms): 15 to 16 s each on one H200.", "HSE06 relaxation, with a search for lower states, in our DFT code, 2 runs (72 to 73 atoms): 21 to 25 s each on one H100.", "HSE06 band edges of the host in our DFT code (12 atoms): 18 s on 16 vCPUs (AMD EPYC).", "HSE06 relaxation of the host's own cell in our DFT code (12 atoms): 77 s on 8 vCPUs (AMD EPYC).", "HSE06 band edges of the host in our DFT code (12 atoms): 34 s on 8 vCPUs (AMD EPYC).", "HSE06 relaxation, with a search for lower states, in our DFT code, 3 runs (73 atoms): 31 to 40 s each on one H200.", "DD-RSH-CAM single point, with a search for lower states, in our DFT code (72 atoms): 35 s on one H100.", "DD-RSH-CAM relaxation, with a search for lower states, in our DFT code, 3 runs (72 to 73 atoms): 17 to 59 s each on one H200.", "DD-RSH-CAM band edges of the host in our DFT code (12 atoms): 44 s on 16 vCPUs (AMD EPYC).", "DD-RSH-CAM relaxation of the host's own cell in our DFT code (12 atoms): 110 s on 8 vCPUs (AMD EPYC).", "DD-RSH-CAM band edges of the host in our DFT code (12 atoms): 155 s on 8 vCPUs (Intel Xeon).", "DD-RSH-CAM relaxation, with a search for lower states, in our DFT code, 2 runs (73 atoms): 50 to 65 s each on one H100.", "DD-RSH-CAM single point, with a search for lower states, in our DFT code (73 atoms): 18 s on one H200.", "HSE06 single point of a reference in our DFT code (1 atoms): 10 s on 8 vCPUs (AMD EPYC).", "r²SCAN single point, with a search for lower states, in our DFT code, 3 runs (72 to 73 atoms): 45 to 107 s each on 8 vCPUs (AMD EPYC, Intel Xeon).", "r²SCAN single point of a reference in our DFT code (1 atoms): 3 s on 8 vCPUs (AMD EPYC)."]}